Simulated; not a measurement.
{"formula": "Ba(OH)Br", "space_group": "Pnma", "property": "effective masses", "method": {"name": "r²SCAN without spin–orbit coupling or phonons, as the bare bands' conductivity masses, averaged over each edge's carriers at 300 K", "program": "The DFT code and BoltzTraP2 26.3.1", "known_error": "In our tests against HSE06 with spin–orbit coupling, r²SCAN's mean masses were 8% off for the electrons of 12 semiconductors and 13% off for the holes of nine, which were mostly too light."}, "notes": ["A carrier's mass is the harmonic mean over directions.", "The distance to the next band is the least at one k-point, among the states within 0.1 eV of the edge.", "The remaining notes are on the crystal's structure and ground state.", "The gap in r²SCAN is typically 20 to 30% too narrow, by our tests."], "values": {"electron_mass_mₑ": 0.4, "electron_masses_by_direction_mₑ": {"along b": 0.35, "along c": 0.43, "along a": 0.44}, "electron_density_of_states_mass_mₑ": 0.39, "effective_density_of_conduction_states_at_300_K_per_cm3": 6.2e+18, "conduction_bottom_at": "Γ", "distance_to_the_next_conduction_band_eV": 0.24, "hole_mass_mₑ": 2.4, "hole_masses_by_direction_mₑ": {"along b": 1.8, "along c": 2.4, "along a": 3.4}, "hole_density_of_states_mass_mₑ": 2.3, "effective_density_of_valence_states_at_300_K_per_cm3": 8.5e+19, "valence_top_at": "Γ", "distance_to_the_next_valence_band_eV": 0.03}, "structure": {"cell": {"a": 7.606, "b": 4.391, "c": 10.523}, "sites": [["Ba", "4c", 0.1966, 0.25, 0.0919], ["O", "4c", 0.3612, 0.25, 0.4624], ["H", "4c", 0.2645, 0.25, 0.4032], ["Br", "4c", 0.4654, 0.25, 0.8227]], "relaxed_in": "r²SCAN", "starting_structure": "a calculated one from the Materials Project"}, "ground_state": {"method": "r²SCAN", "program": "dft", "energy_above_hull_meV_per_atom": 0, "magnetic_order": "none"}, "run_times": {"this_property": ["r²SCAN single point with band energies, 6 runs (16 atoms, 36 k-points): from 9 s (bands at 104 k-points) to 21 s (bands at 320 k-points) on 16 vCPUs, summing to 81 s.", "BoltzTraP2, band interpolation and Boltzmann transport (16 atoms, 10 bands, 544 irreducible k-points): 11 s on 4 vCPUs (AMD EPYC).", "Together these used 22 vCPU-minutes."]}}